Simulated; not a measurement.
{"formula": "C7H10N2O2", "space_group": "P-1", "property": "refractive index and optical absorption", "method": {"name": "r²SCAN+rVV10 by independent particles, moved to HSE06's gap, without excitons, local fields, phonons or spin–orbit coupling", "program": "dft", "known_error": "In our tests on three crystals of molecules or rare-gas atoms the refractive index was 6 to 9% too high, partly because their relaxed cells are denser than the measured ones."}, "notes": ["Local fields, which are strong in a molecule or a molecular ion, would lower the index most along its bonds, and can halve the birefringence, though they hardly changed a carbonate's.", "The onsets rest on HSE06's gap, which is too narrow in such crystals, and leave out excitons, which lower a real edge and so take back much of that error, or reverse it. In our two tests, that gap lay 0.3 and 0.4 eV above the measured edge of absorption.", "Coordinates of k are in the reciprocal axes of the conventional cell.", "The remaining notes are on the crystal's structure and ground state.", "In a crystal of molecules, the gap in r²SCAN+rVV10 was typically 35 to 45% narrower than by G₀W₀ in our tests."], "values": {"refractive_index_at_long_wavelengths": 1.71, "electronic_permittivity": 2.92, "refractive_index_at_589_nm": 1.75, "refractive_index_at_589_nm_by_polarisation": {"at 38° from c": 1.51, "at 25° from a": 1.76, "at 61° from b": 1.94}, "birefringence_at_long_wavelengths": 0.379, "birefringence_at_589_nm": 0.43, "abbe_number": 27, "onset_of_direct_absorption_at_1_per_μm_eV": 4.7, "onset_above_band_gap_eV": 0.08, "onset_of_direct_absorption_at_10_per_μm_eV": 4.8, "direct_absorption_at_589_nm_per_μm": 0, "efficiency_of_an_ideal_solar_cell_0.5_μm_thick_by_direct_absorption_percent": 0.0}, "structure": {"cell": {"a": 7.17, "b": 7.59, "c": 7.885, "alpha": 107.25, "beta": 116.01, "gamma": 98.63}, "sites": [["C", "2i", 0.014, 0.2727, 0.0088], ["C", "2i", 0.0405, 0.1306, 0.8631], ["C", "2i", 0.0991, 0.186, 0.4369], ["C", "2i", 0.1282, 0.0335, 0.2898], ["C", "2i", 0.2483, 0.6272, 0.8906], ["C", "2i", 0.3746, 0.9292, 0.1812], ["C", "2i", 0.4861, 0.7562, 0.5343], ["H", "2i", 0.0724, 0.8545, 0.6055], ["H", "2i", 0.0942, 0.5126, 0.7705], ["H", "2i", 0.1482, 0.3278, 0.4333], ["H", "2i", 0.2023, 0.1521, 0.8826], ["H", "2i", 0.2005, 0.1992, 0.5945], ["H", "2i", 0.3224, 0.7014, 0.8252], ["H", "2i", 0.3614, 0.5646, 0.9795], ["H", "2i", 0.3321, 0.7848, 0.4962], ["H", "2i", 0.4942, 0.6447, 0.5962], ["H", "2i", 0.4952, 0.7039, 0.3955], ["O", "2i", 0.163, 0.4187, 0.1573], ["O", "2i", 0.441, 0.0464, 0.7951], ["N", "2i", 0.2002, 0.7662, 0.0251], ["N", "2i", 0.3327, 0.0632, 0.3114]], "relaxed_in": "r²SCAN+rVV10", "starting_structure": "a measured one from the Crystallography Open Database"}, "ground_state": {"method": "r²SCAN+rVV10", "program": "dft", "energy_above_hull_meV_per_atom": 139, "magnetic_order": "none"}, "notes_on_the_results": {"notes": ["Every transition is moved up by 0.84 eV, which makes the least direct gap 4.65 eV, as in HSE06. The band gap in HSE06 is 4.62 eV, and without phonons nothing is absorbed between the two.", "The transition across r²SCAN+rVV10's least direct gap, at the zone-boundary point k = (0, 0.5, −0.5), is forbidden or nearly so: its Kane energy 2|p|²/m is under 0.01 eV. The first transition at that point whose mean Kane energy is 1 eV or more lies 0.23 eV higher.", "Some polarisation reaches 1 per μm at 4.69 eV, and at 5.70 eV all of them do, a spread of 1.02 eV. The first polarisation lies at 58° from b and the last at 37° from c, 88° apart. In between, the strongest absorption falls back to 0.29 per μm, at 5.56 eV.", "Up to 12 eV, the mean ε₂, smoothed by 0.1 eV, has 5 peaks, of which the lowest in energy and the most prominent are 4.5 at 5.0 eV, 2.0 at 6.2 eV, 4.3 at 7.2 eV and 0.90 at 8.6 eV.", "The remaining notes are on the crystal's structure and ground state.", "Its volume ends 9% smaller than in the measured structure from which it began. The calculation leaves out thermal and zero-point expansion."]}, "run_times": {"this_property": ["HSE06 single point with band energies (42 atoms, 18 k-points, bands at 7 k-points): 12 s on 16 vCPUs (AMD EPYC).", "r²SCAN+rVV10 single point with independent-particle optics (42 atoms, 60 k-points, 152 bands, k·p interpolation between the k-points): 36 s on 16 vCPUs (Intel Xeon).", "r²SCAN+rVV10 single point with independent-particle optics (42 atoms, 60 k-points, 1 k-point for the optics, 61 empty bands): 14 s on 16 vCPUs (Intel Xeon).", "Together these used 17 vCPU-minutes."]}}